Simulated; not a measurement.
{"formula": "Ba4Y2Cu5FeO14", "space_group": "Cmmm", "property": "surface energy and work function", "of": {"face": "(1 3 0)", "terminations": ["half a plane of O, with half a plane of O at 0.08 Å, O at 0.39 Å, O at 1.02 Å, BaCu at 1.19 Å and YCu at 1.38 Å beneath it as cut", "half a plane of O, with half a plane of O at 0.08 Å, O at 0.17 Å and O at 0.43 Å beneath it as cut"]}, "method": {"name": "r²SCAN on a slab", "program": "dft", "known_error": "In our r²SCAN tests on four faces of Fe and Ni, work functions were 0.25 to 1.0 eV too low, and Fe's mean surface energy matched measurement; other magnets' are untested."}, "notes": ["The slab was started in the crystal's magnetic order, and no other was tried at the face.", "The surface stress is rough: in our test on one face of a metal, it went from 0.8 to 1.9 N/m with the mesh and the thickness.", "The moments are sizes, for each element's outermost atoms, however deep those lie. Each is within a sphere whose radius is about 0.4 of its atom's shortest bond, so a change in that bond at the face changes the value by that alone.", "The cut isn't flat, but goes round some atoms.", "The cut breaks 19.0 Ba–O (2.73 to 2.97 Å), 7.1 Cu–O (1.86 to 2.41 Å), 3.2 Y–O (2.40 Å) and 0.8 Fe–O (1.91 Å) bonds per nm², for the two new faces together.", "The slab's two sides differ, so its energy and stress are their means, and any pair of numbers is in the order of the terminations.", "The slab's atoms weren't shaken in DFT, so any distortion that orders the orbitals at the face may have been missed. In our tests with a U on six faces whose ions have a choice of orbitals, shaking lowered two surface energies, by 12 and 23%.", "The slab is bare and stoichiometric. A learned potential (PET-OMat) chose its cut and starting positions, from which r²SCAN relaxed it, with its middle held. A reconstruction may have been missed, and no other thickness was tried.", "The remaining notes are on the crystal's structure and ground state.", "r²SCAN binds monovalent Cu in oxides too weakly against divalent Cu and the metal, by about 0.1 eV for each Cu atom in our test against measurement. So it makes Cu₂O unstable against CuO and Cu, though the real one is stable.", "Without a U, r²SCAN can turn an insulating oxide or halide with moments into a metal.", "r²SCAN can give a metal moments that are too large, or that the real one lacks, and can choose the wrong order."], "caution": "Some of these results are doubtful; see the notes after them.", "structure": {"cell": {"a": 7.703, "b": 23.408, "c": 3.837}, "sites": [["Ba", "8p", 0.2491, 0.4073, 0], ["Y", "4e", 0.25, 0.25, 0], ["Cu", "2c", 0.5, 0, 0.5], ["Cu", "4j", 0, 0.1802, 0.5], ["Cu", "4j", 0, 0.3216, 0.5], ["Fe", "2d", 0, 0, 0.5], ["O", "4h", 0.2473, 0, 0.5], ["O", "4i", 0, 0.189, 0], ["O", "4i", 0, 0.3112, 0], ["O", "4j", 0, 0.0771, 0.5], ["O", "4j", 0, 0.4207, 0.5], ["O", "8q", 0.2495, 0.1892, 0.5]], "relaxed_in": "r²SCAN", "starting_structure": "a calculated one from the Alexandria database", "slab": {"atoms": 104, "thickness_A": 11.0, "surface_cell": {"a": 7.67, "b": 16.45, "gamma": 90.0}}}, "values": {"mean_surface_energy_J_per_m2": 1.08, "work_function_eV": [4.56, 5.31], "mean_tensile_surface_stress_averaged_over_directions_N_per_m": 0.9, "outer_atoms_move_out_from_slab_middle_A": [{"O": -0.35}, {"O": -0.31}], "moment_within_spheres_of_topmost_atoms_μB": [{"Cu": 0.35, "Fe": 2.5}, {"Cu": 0.41, "Fe": {"least": 2.29, "greatest": 2.64}}], "their_moment_within_spheres_in_the_crystal_μB": [{"Cu": 0.43, "Fe": 2.51}, {"Cu": 0.46, "Fe": 2.51}]}, "ground_state": {"method": "r²SCAN", "program": "dft", "energy_above_hull_meV_per_atom": 21, "magnetic_order": "antiferromagnetic"}, "notes_on_the_results": {"notes": ["Relaxing forms new Cu–O bonds of 1.76 Å in place of severed ones.", "In r²SCAN+U (U = 2.5 eV on Fe) the crystal is a metal. Here it's relaxed and cut without the U, which our slabs keep only for closed shells, or for magnets with a clear gap. The slab's d or f electrons may still have settled in other orbitals than the crystal's, which isn't checked directly.", "Another cut of this face gives 1.04 J/m², as the mean of its two sides.", "Another cut of this face gives 1.11 J/m², as the mean of its two sides."]}, "run_times": {"this_property": ["The learned potential PET-OMat, first guess at the structure, which DFT may not use (52 atoms): 14 s on 4 vCPUs (AMD EPYC).", "The learned potential PET-OMat, screening and relaxations of candidate slabs, 6 runs: from 9 s (at most 96 atoms) to 3.2 min (at most 141 atoms, 1 face) on 16 vCPUs (Intel Xeon), summing to 10 min.", "r²SCAN relaxation in a fixed cell, 7 runs (spin-polarised, cell with vacuum): from 65 s (52 atoms, 25 k-points, 5 steps) to 83 min (104 atoms, 15 k-points, 15 steps) on 16 vCPUs, summing to 2.4 h.", "r²SCAN single point, 10 runs (spin-polarised): from 2.6 min (52 atoms, 384 k-points) to 38 min (104 atoms, 40 k-points, cell with vacuum) on 16 vCPUs, summing to 2.1 h.", "r²SCAN single point with band energies (104 atoms, 40 k-points, bands at 17 k-points, spin-polarised, cell with vacuum): 28 min on 16 vCPUs (Intel Xeon).", "Together these used 83 vCPU-hours.", "These runs were for 7 cuts of its faces together."]}}